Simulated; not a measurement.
{"step": "cyclo[C(CH2CH3)(O)CHCHCHCH]* → CH3CH2C(O)CHCHCHCH*", "face": "Rh(111)", "about": "Part of a network of reactions for the thermal atomic layer deposition of Rh on itself. The slab was cut from the crystal at rev-vdW-DF2's lattice (a = 3.811 Å), and is 6.6 Å thick, with its lowest 50% of atoms held. In rev-vdW-DF2's tests of this slab with Cl, CO and an adatom, a finer k-mesh than the energies' moved an energy of adsorption by up to 0.01 eV (0.6%), a wider cell (where the site was the same) by 0.04 eV (2.1%), and more held layers by 0.06 eV (3.0%), where the percentages are of those energies' mean size. The clean slab has no moment in rev-vdW-DF2, but r²SCAN+rVV10 has a magnetic state that is 3 meV an atom lower, which isn't used.", "method": "Plane-wave PAW DFT in our DFT code. rev-vdW-DF2 made the structures and vibrations, from starts that learned potentials proposed, and r²SCAN+rVV10, optB88-vdW and RPBE are single points on those structures. optB88-vdW is close kin to rev-vdW-DF2, so their agreement shows little, and RPBE has no dispersion, so it binds large fragments too weakly. A star marks what is adsorbed. Each fragment is alone in its cell on a clean face, where a film that grows is crowded and rough. Energies are electronic, with no zero-point energy unless they say so. The slab is Rh64, with its lowest 32 atoms held, in a cell of 1.01 nm² by 25 Å, with a dipole correction. Its k-mesh is 2×2 shifted for structures and 3×3 shifted for energies, which are extrapolated from a Gaussian smearing of 0.2 eV. Each energy had a search for lower electronic states. rev-vdW-DF2's also tested for a magnet, and the other methods have spin only where it found one. Wavenumbers are with the slab held still, so by the reduced mass the stretch of a bond to one of its atoms is too low, by up to about half where that atom is much the lighter. Reactants and products are each at their lowest found, and apart, from runs that aren't among those timed here. Atoms count as bonded within 1.22 times the sum of their covalent radii plus 0.1 Å, and hollows of different stacking aren't told apart.", "search": "The learned potential PET-MAD began 18 scans and 40 guesses with the bonds half made, and refined the lowest, which it also tried at 24 other places. Another learned potential climbed from 32 copies of the lowest tops. DFT tried 3 of the lowest paths, and a lower one may exist. Moves between sites and conformers are taken to be faster than the step. One calculator jumped between all these structures, which is the likely cause of any warning on its trajectory's energy.", "known_errors": ["Against 15 barriers of small molecules on Ru, Rh, Ir and NiAl, derived from measurements (three are those of functionals that match molecular beams, one of them RPBE), the mean absolute error was 0.41 eV (46% of the mean size) in rev-vdW-DF2, 0.50 (55%) in r²SCAN+rVV10, 0.35 (39%) in optB88-vdW and 0.16 (18%) in RPBE. On average rev-vdW-DF2 put the 7 from the gas 0.56 eV (77%) too low, the 5 splittings on the surface 0.29 eV (31%) too low and the 3 recombinations 0.28 eV (22%) too high. In rev-vdW-DF2, 29 differences between them of over 0.2 eV (0.87 on average) were 58% off, and 86% had the right sign. So rev-vdW-DF2 missed our pass mark (0.2 eV and 25%, with differences under 50% off and 85% right in sign). RPBE met it. Trends between faces are barely tested. No measured case had a halogen, a precursor or a large ligand, or was on Mo or a silicide.", "A random 162 steps were searched again on PET-MAD alone, about three times as hard and from another seed. In rev-vdW-DF2 its top was over 0.1 eV lower (about 14% of a typical barrier) in 24, and that much higher in 11. Only 10 of the lower ones were converged saddles that lead to the products, and those were at most 0.5 eV lower.", "As a test of the program alone, VASP made r²SCAN+rVV10 single points on the same structures for 1099 steps of smaller fragments without spin. Its barriers differed from our DFT code's by a mean 0.004 eV (0.6% of their mean size), and by at most 0.03."], "outcome": "The top is a saddle that was converged on DFT's forces, with a negative curvature along its mode. DFT relaxations from its two sides gave the structures before and after it. Those could stop at 0.05 eV/Å, so either may be a shelf and no true minimum.", "top_above_the_reactants_eV": {"rev-vdW-DF2": 0.63, "r²SCAN+rVV10": 0.63, "optB88-vdW": 0.62, "RPBE": 0.66, "range": "0.04 eV, 6% of their mean size (0.01 eV without RPBE)"}, "reaction_energy_eV": {"rev-vdW-DF2": -0.42, "r²SCAN+rVV10": -0.58, "optB88-vdW": -0.4, "RPBE": -0.28, "range": "0.30 eV, 71% of their mean size (0.18 eV without RPBE)", "signs": "agree"}, "rates": {"about": "By transition-state theory, at kT/h over the highest in free energy of the top and the two sides, with no tunnelling, diffusion or count of equivalent paths. Where two fragments meet, a constant is per site, and is to be multiplied by both coverages. The adsorbate's atoms vibrate harmonically on a rigid slab, with imaginary modes and those under 50 cm⁻¹ raised to that, which understates the entropy of what is loosely bound.", "°C": [200, 300, 400], "forward": {"rev-vdW-DF2_zero_point_change_to_the_top_eV": -0.06, "rev-vdW-DF2_prefactor_over_the_top_at_300_°C_per_s": "1.6e+13", "log10_rate_constant_per_s": {"rev-vdW-DF2": [7.1, 8.2, 9.0], "r²SCAN+rVV10": [7.1, 8.2, 9.0], "optB88-vdW": [7.2, 8.3, 9.1], "RPBE": [6.8, 7.9, 8.8], "range": [0.4, 0.4, 0.3], "range_without_RPBE": [0.1, 0.1, 0.1]}}, "backward": {"rev-vdW-DF2_zero_point_change_to_the_top_eV": -0.02, "rev-vdW-DF2_prefactor_over_the_top_at_300_°C_per_s": "6.9e+12", "log10_rate_constant_per_s": {"rev-vdW-DF2": [1.8, 3.8, 5.1], "r²SCAN+rVV10": [0.2, 2.4, 4.0], "optB88-vdW": [2.2, 4.0, 5.4], "RPBE": [3.0, 4.7, 5.9], "range": [2.8, 2.3, 1.9], "range_without_RPBE": [2.0, 1.6, 1.4]}}}, "in_rev-vdW-DF2": {"apart": {"cyclo[C(CH2CH3)(O)CHCHCHCH]*": "O to 1 Rh; C to 1 Rh (×4)", "CH3CH2C(O)CHCHCHCH*": "C to 2 Rh; C to 1 Rh (×4); O to 2 Rh"}, "along_the_path": {"before": {"eV_against_the_top_on_the_structures_mesh": -0.62, "parting_C8–C10_Å": 1.56, "bonded": "O to 1 Rh; C to 1 Rh (×4)"}, "top": {"eV_against_the_top_on_the_structures_mesh": 0.0, "parting_C8–C10_Å": 2.11, "bonded": "O to 1 Rh; C to 1 Rh (×4)"}, "after": {"eV_against_the_top_on_the_structures_mesh": -0.72, "parting_C8–C10_Å": 3.13, "bonded": "O to 1 Rh; C to 3 Rh; C to 1 Rh (×3)"}}, "at_the_top": {"bonds_to_the_slab_Å": {"O9–Rh(s)": [2.04], "C10–Rh(s)": [2.01], "C12–Rh(s)": [2.13], "C14–Rh(s)": [2.26], "C16–Rh(s)": [2.12]}, "own_bonds_Å": {"C1–C5": 1.53, "C5–C8": 1.53, "C8–O9": 1.31, "C10–C12": 1.46, "C12–C14": 1.46, "C8–C16": 1.5, "C14–C16": 1.42}, "bader_charge_e": -0.47, "bader_charges_e": {"C1": 0.04, "C5": 0.05, "C8": 0.71, "O9": -1.03, "C10": -0.2, "C12": -0.08, "C14": -0.09, "C16": -0.08}, "work_function_eV": {"clean": 5.43, "with_it": 4.41}, "d_band_centre_of_the_bonded_atoms_when_clean_eV": -1.77, "largest_move_of_a_slab_atom_Å": 0.15, "wavenumbers_cm-1": "433i 55 77 102 118 143 180 249 263 330 336 420 454 500 532 571 601 711 753 767 777 808 849 906 929 967 1013 1030 1038 1061 1095 1125 1233 1235 1268 1304 1317 1362 1370 1417 1439 1452 2898 2954 2973 2979 2997 3005 3016 3023 3033", "structure_Å": "C1 0.00 0.00 4.33; H2 0.95 0.46 4.03; H3 0.06 -0.25 5.40; H4 -0.10 -0.94 3.77; C5 -1.17 0.94 4.07; H6 -2.13 0.51 4.40; H7 -1.03 1.88 4.64; C8 -1.29 1.36 2.60; O9 -0.14 1.69 2.07; C10 -2.25 -0.38 1.91; H11 -1.93 -1.27 2.48; C12 -3.61 0.08 2.10; H13 -4.32 -0.50 2.72; C14 -3.72 1.54 2.13; H15 -4.67 2.02 2.40; C16 -2.47 2.21 2.23; H17 -2.41 3.25 2.57; Rh(s) -0.11 2.11 0.08; Rh(s) -1.46 -0.24 0.06; Rh(s) -4.18 -0.23 0.07; Rh(s) -2.84 2.17 0.14"}}, "run_times": ["a search for a fragment's poses with the learned potential PET-MAD (81 atoms): 604 s on 16 vCPUs (AMD EPYC).", "a search for a step's saddles with the learned potential PET-MAD (81 atoms): 1,950 s on 16 vCPUs (Intel Xeon).", "rev-vdW-DF2 search for a saddle and its ends in our DFT code, with the learned potential PET-MAD choosing the steps, 2 runs (81 atoms): 513 to 637 s each on 16 vCPUs (AMD EPYC, Intel Xeon).", "rev-vdW-DF2 relaxation of a slab in our DFT code (64 atoms): 27 s on 16 vCPUs (AMD EPYC).", "rev-vdW-DF2 single point on a slab in our DFT code, with a search for lower electronic states, 3 runs (64 to 81 atoms): 18 to 1,043 s each on 16 vCPUs (AMD EPYC, Intel Xeon).", "r²SCAN+rVV10 single point on a slab in our DFT code, with a search for lower electronic states, 2 runs (64 to 81 atoms): 101 to 153 s each on 16 vCPUs (AMD EPYC).", "optB88-vdW single point on a slab in our DFT code, with a search for lower electronic states, 2 runs (64 to 81 atoms): 40 to 64 s each on 16 vCPUs (AMD EPYC).", "RPBE single point on a slab in our DFT code, with a search for lower electronic states, 2 runs (64 to 81 atoms): 29 to 43 s each on 16 vCPUs (AMD EPYC).", "searches for saddles and their ends with a learned potential, and not DFT (81 atoms): 19 s on one shared H100.", "rev-vdW-DF2 force constants of an adsorbate by finite differences in our DFT code, 3 runs (81 atoms): 461 to 1,564 s each on 16 vCPUs (AMD EPYC, Intel Xeon)."]}